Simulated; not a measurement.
{"formula": "CsGeCl3", "space_group": "R3m", "property": "relaxed structure and ground state", "method": {"name": "PBE+D3", "program": "dft", "in_general": "The crystal is relaxed with density functional theory in a plane-wave PAW code, using PBE+D3, with spin. That is PBE, a GGA functional, with the D3(BJ) correction for dispersion forces. DFT starts from a learned potential's guess (PET-MAD or PET-OMat) where that lies near the starting structure, and from the starting structure too where the guess goes far. A few collinear magnetic orders are tried wherever a moment survives, and the relaxation keeps the starting symmetry unless such an order lowers it. All this is at 0 K, for perfectly ordered crystals, without zero-point energy, spin–orbit coupling or a Hubbard U."}, "values": {"volume_Å3_per_atom": 31.2, "density_g_per_cm3": 3.32, "formation_energy_eV_per_atom": -1.505, "band_gap_eV": 1.66, "least_direct_gap_eV": 1.66, "magnetic_order": "none"}, "structure": {"cell": {"a": 7.583, "c": 9.4}, "sites": [["Cs", "3a", 0, 0, 0], ["Ge", "3a", 0, 0, 0.4862], ["Cl", "9b", 0.1559, 0.8441, 0.3483]], "relaxed_in": "PBE+D3", "starting_structure": "a calculated one from the Materials Project", "before_relaxation": {"space_group": "R3m", "cell": {"a": 7.694, "c": 9.535}, "sites": [["Cs", "3a", 0, 0, 0], ["Ge", "3a", 0, 0, 0.4829], ["Cl", "9b", 0.1506, 0.8494, 0.351]]}}, "notes_on_the_results": {"notes": ["Relaxed CsGeCl₃: space group R3m, 5 atoms in the primitive cell, 31.20 Å³ per atom, 3.32 g/cm³", "Neighbours: Cs has 12 Cl (3 at 3.79, 6 at 3.80 and 3 at 3.86 Å) [CsCl₁₂ cuboctahedron]. Ge has 6 Cl (3 at 2.42 and 3 at 2.97 Å) [GeCl₃ trigonal pyramid]. Cl has 2 Ge at 2.42 and 2.97 Å (174° apart) and 4 Cs (1 at 3.79, 2 at 3.80 and 1 at 3.86 Å).", "Formation energy: −1.505 eV per atom, from bcc Cs (space group Im-3m), Ge (space group Fd-3m) and Cl₂ molecules.", "Magnetism: no moments survive from a start with parallel spins.", "Band gap (PBE+D3): 1.66 eV, direct, at the zone-boundary point k = (0, 0, 1.5). Here k is in the reciprocal axes of the conventional cell."]}, "run_times": {"this_calculation": ["PBE+D3 single point, 2 runs (5 atoms): 4 s (54 k-points, spin-polarised) and 5 s (256 k-points) on 4 vCPUs (AMD EPYC).", "PBE+D3 relaxation (5 atoms, 54 k-points, 5 steps): 4 s on 4 vCPUs (AMD EPYC).", "PBE+D3 single point with band energies, 4 runs (5 atoms, 54 k-points): from 4 s (bands at 17 k-points) to 6 s (bands at 69 k-points) on 4 vCPUs (AMD EPYC), summing to 18 s.", "s-dftd3, D3 dispersion energies at several volumes (5 atoms): 1 s on 4 vCPUs (Intel Xeon).", "Together these used 2.1 vCPU-minutes."]}}